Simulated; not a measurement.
{"formula": "BaSI", "space_group": "C2/m", "property": "spin–orbit splittings at the band edges", "method": {"name": "r²SCAN with spin–orbit coupling", "program": "dft", "known_error": "In our tests on 11 semiconductors with no atom heavier than tellurium, r²SCAN's split-off energies were typically 5% under the measured ones (in Carrier and Wei, arXiv:cond-mat/0403409), while its gaps are usually too narrow, and its spin splittings have had only one test against measurement (Sakano et al., arXiv:1205.3005)."}, "notes": ["The bands, and so the gap, were made self-consistent with spin–orbit coupling, with no atom moved.", "The crystal has an inversion, which with time reversal keeps every level twofold, so no band's spins are split.", "Coordinates of k are in the reciprocal axes of the conventional cell.", "The remaining notes are on the crystal's structure and ground state.", "The gap in r²SCAN+rVV10 is typically 20 to 30% too narrow, by our tests."], "caution": "The crystal's structure or ground state is in some doubt; see the notes after the results.", "structure": {"cell": {"a": 7.67, "b": 6.333, "c": 8.838, "beta": 92.47}, "sites": [["Ba", "4i", 0.2032, 0, 0.7785], ["S", "4g", 0, 0.3338, 0], ["I", "4i", 0.2392, 0, 0.3674]], "relaxed_in": "r²SCAN+rVV10", "starting_structure": "a calculated one from the Alexandria database"}, "values": {"r²SCAN_gap_without_the_coupling_eV": 1.5, "r²SCAN_gap_with_the_coupling_eV": 1.5, "valence_top_at": "zone-boundary point k = (1, 0, 0)", "conduction_bottom_at": "near k = (0, 0.5, 0)", "valence_spin_splitting_meV": 0, "valence_spin_splitting_coefficient_α_eV_Å": 0, "conduction_spin_splitting_meV": 0, "conduction_spin_splitting_coefficient_α_eV_Å": 0}, "ground_state": {"method": "r²SCAN+rVV10", "program": "dft", "energy_above_hull_meV_per_atom": 47, "magnetic_order": "none"}, "notes_on_the_results": {"notes": ["Without the coupling, neither edge is a threefold level that lies clear of the other bands, so no split-off energy is given.", "The remaining notes are on the crystal's structure and ground state.", "The crystal's relaxation moved far from the starting structure.", "The crystal's strongest bonds, judged by their lengths, formed layers before its relaxation, and now form a three-dimensional network."]}, "run_times": {"this_property": ["r²SCAN single point, 2 runs (6 atoms): 5 s (48 k-points) and 17 s (192 k-points) on 4 vCPUs.", "r²SCAN single point with band energies, 2 runs (6 atoms, 48 k-points): 15 s (bands at 37 k-points) and 19 s (bands at 107 k-points) on 4 vCPUs (Intel Xeon).", "r²SCAN+SOC single point with band energies (6 atoms, 48 k-points, with a search for the band edges over many further k-points): 14 s on 16 vCPUs (Intel Xeon).", "Together these used 7.5 vCPU-minutes."]}}